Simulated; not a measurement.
{"formula": "MgTeO4", "space_group": "P2/c", "property": "point defect", "of": {"defect": "interstitial H"}, "method": {"name": "r²SCAN supercell at one k-point, searched from several starting structures in PBEsol, corrected for its size, and set against HSE06's band edges", "program": "VASP 6.6.1, with our DFT code for the band edges and the permittivity, and pydefect 0.10.1 for the correction"}, "notes": ["Charges from +1 to −1 were calculated, in a supercell of 96 atoms whose images lie 10.9 Å apart. There, at one mean-value k-point, away from Γ, VASP relaxed twelve defect structures with PBEsol, and then, with r²SCAN, the best at each charge that the defect held. A relaxation stops, often at its first step in the second functional, once it is predicted to gain under 4 meV more in the first or 8 meV in the second, and that gain is counted. One that runs out of steps may have up to 50 meV left. The size correction (after Kumagai and Oba) uses a static permittivity of 8.5 to 11.0 by axis.", "Only its likeliest places were calculated, so a lower one may have been missed. Only the nearest neighbours are listed, so longer bonds may be left out. HSE06 often makes so wide a gap too narrow, by a few tenths of an eV or, in the widest, by over 2 eV, so levels may lie further from one edge or both than is given, and one just inside the true gap may be missed. The edges' error also passes into the formation energies of charged states, and of those with a shallow or localised carrier.", "The remaining notes are on the crystal's structure and ground state.", "The gap in r²SCAN is typically 20 to 30% too narrow, by our tests."], "caution": "Some of these results are doubtful; see the notes after them.", "structure": {"cell": {"a": 4.689, "b": 5.599, "c": 5.038, "beta": 93.11}, "sites": [["Mg", "2e", 0, 0.1525, 0.25], ["Te", "2f", 0.5, 0.6662, 0.25], ["O", "4g", 0.24, 0.1229, 0.5949], ["O", "4g", 0.2818, 0.395, 0.0665]], "relaxed_in": "r²SCAN", "starting_structure": "a calculated one from the Materials Project"}, "values": {"host_band_gap_eV": 3.62, "stable_charges": [1, 0], "further_charges_may_be_stable": true, "transition_levels": [{"charges": "+1/0", "above_valence_band_eV": null, "below_conduction_band_eV": null}], "formation_energy_with_fermi_level_at_valence_band_top_eV": {"+1": -1.97, "0": null, "-1": 4.96}, "formation_energy_with_fermi_level_in_mid_gap_eV": -0.16, "growth_for_these_energies": {"chemical_potentials_from_elements_at_0_K_eV": {"H": -1.08}, "in_equilibrium_with": ["solid Mg₃TeO₆ from the Materials Project", "solid Mg₂Te₃O₈ from the Materials Project", "solid MgTeO₃·6H₂O from the Materials Project"]}, "unpaired_electrons": {"+1": 0, "0": 1}}, "ground_state": {"method": "r²SCAN", "program": "our DFT code", "energy_above_hull_meV_per_atom": 0, "magnetic_order": "none"}, "notes_on_the_results": {"notes": ["Aligned by the mean electrostatic potential, HSE06's valence-band top lies 0.88 eV below r²SCAN's, and its conduction-band bottom 0.30 eV above r²SCAN's, whose gap is 2.43 eV with the supercell's settings. These values leave out spin–orbit coupling, which hardly changes the ground state's gap. Unless it is said below, a deep level stays put while those edges move, so its depth changes by that edge's shift.", "It isn't known whether the defect can turn negative.", "At a charge of +1, it has 1 O at 1.06 Å. At a charge of 0 the defect has the localised electron. 27% of its orbital is on one Te, with 55% in all on five O nearby. The Te's 6 bonds to O, of 1.83 to 1.98 Å, lengthen by between 0.04 and 0.17 Å.", "At a charge of −1 it or the atoms near it can rearrange, but the best such structure that was found misses being stable by 0.43 eV where it comes nearest: it has 1 O at 1.00 Å.", "By these energies the crystal can't form from O₂ at 1000 K and 1 bar (−1.10 eV for O), so the growth that needs the least of that gas is taken, whether or not it is the best. From H₂ gas at 1000 K and 1 bar, whatever else that would form, H⁺ costs −2.33 eV with the Fermi level at the valence-band top.", "The following capture's numbers are only for information, and aren't settled, since the energy of one of its two charges isn't. At a charge of 0 the defect can capture a hole from the valence-band top, which frees 2.88 eV. The atoms then move, by 1.8 amu^½ Å in mass-weighted distance, and give 1.34 eV to phonons, so the emission peaks at 1.54 eV. Of that relaxation, 0.32 eV is the correction for the cell's size, mostly for the ions' polarisation beyond it. The motion and its forces are only those within the cell. By the forces that set off that motion, the phonons' mean energy is 71 meV, and so the Huang–Rhys factor is 19. That makes the band 0.73 eV wide at half its height in the cold, and 0.78 eV at 300 K. The two states' parabolas cross 0.44 eV up, which is the classical barrier to capture without light. Any error in HSE06's gap passes into these energies.", "At a charge of 0 the electron is loosely trapped. In our tests such ones came out up to 1.1 eV deeper than in HSE06, so that charge's energy and levels aren't settled.", "These numbers aren't settled, and are only for information. With the Fermi level at the valence-band top, the formation energy came out at 0.91 eV at a charge of 0. A localised carrier's energy is from an orbital of the distorted cell without it, and moves with its band edge from r²SCAN to HSE06. Counted from the valence-band top, the runs put the level (+1/0) at 2.88 eV.", "Steam and hydrogen's other gaseous compounds are counted only as solids at 0 K, so in a crystal that hydrogen reduces easily the true formation energy is higher. With the Fermi level less than 1.97 eV above the valence-band top its energy is below zero, so it would form until it had pushed the Fermi level back."], "on_the_method": {"known_error": "This sort of defect wasn't checked systematically, but donors' levels deeper than 0.1 eV were 0.4 eV from measured ones on average, and anion vacancies' 0.6 eV; formation energies were 0.5 eV off for Schottky and Frenkel pairs, nearly all in halides, and a like calculation of neutral oxygen vacancies was 0.8 eV off."}}, "run_times": {"this_property": ["Our DFT code, r²SCAN single point (12 atoms, 72 k-points): 8 s on 4 vCPUs (Intel Xeon Platinum 8488C).", "Our DFT code, HSE06 single point with band energies (12 atoms, 72 k-points, bands at 1 k-point): 50 s on 16 vCPUs (Intel Xeon).", "Our DFT code, r²SCAN single point with band energies (12 atoms, 160 k-points, bands at 4 k-points): 12 s on 4 vCPUs (Intel Xeon).", "Our DFT code, r²SCAN DFPT Γ-point phonons, permittivity and Born charges with their ground state (12 atoms, 108 k-points, further k-points of its own for the field's response): 76 s on 4 vCPUs (AMD EPYC).", "pydefect, finite-size charge corrections, 18 runs: 2 to 4 s each on 4 vCPUs, summing to 44 s.", "Its runs, timed or not, include those on the perfect crystal, and any on an element, but not those behind its hull of competing phases."]}}